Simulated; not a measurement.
{"formula": "TaPtGa", "space_group": "F-43m", "property": "point defect", "of": {"defect": "Si on Ga's site"}, "method": {"name": "HSE06 supercell at one k-point, with the atoms held where r²SCAN left them after a search in PBEsol, and corrected for its size", "program": "VASP 6.6.1, with our DFT code for the band gap and the permittivities, and pydefect 0.10.1 for the correction"}, "notes": ["Charges from +1 to −1 were calculated, in a supercell of 48 atoms whose images lie 10.4 Å apart. There, at one mean-value k-point, away from Γ, VASP relaxed ten defect structures with PBEsol, and then, with r²SCAN, the best at each charge that the defect held. A relaxation stops, often at its first step in the second functional, once it is predicted to gain under 4 meV more in the first or 8 meV in the second, and that gain is counted. One that runs out of steps may have up to 50 meV left. The size correction (after Kumagai and Oba) uses a static permittivity of 24.", "Only the nearest neighbours are listed, so longer bonds may be left out.", "A shallow level's depth isn't the hybrid's own, since the model takes its mass and permittivity from the study in r²SCAN.", "The remaining notes are on the crystal's structure and ground state.", "In an intermetallic compound, boride, carbide or silicide of a transition metal, the gap in r²SCAN can be too wide as well as too narrow.", "With spin–orbit coupling a gap in r²SCAN is usually too narrow, so it needn't be nearer the real one than the gap without."], "caution": "Some of these results are doubtful; see the notes after them.", "structure": {"cell": {"a": 6.018}, "sites": [["Ta", "4a", 0, 0, 0], ["Pt", "4c", 0.25, 0.25, 0.25], ["Ga", "4b", 0.5, 0.5, 0.5]], "relaxed_in": "r²SCAN", "starting_structure": "a calculated one from the Open Quantum Materials Database"}, "values": {"host_band_gap_eV": 1.63, "stable_charges": [1, 0], "further_charges_may_be_stable": true, "transition_levels": [{"charges": "+1/0", "above_valence_band_eV": 1.63, "below_conduction_band_eV": 0.0, "kind": "shallow donor"}]}, "ground_state": {"method": "r²SCAN", "program": "our DFT code", "energy_above_hull_meV_per_atom": 0, "magnetic_order": "none"}, "notes_on_the_results": {"notes": ["VASP then ran HSE06 on two of the defect's structures and on the perfect cell, with the atoms held. Those are the states that were stable in r²SCAN or might become so, and the hybrid hasn't tested any other charge. The valence-band top is the perfect cell's highest level, moved by r²SCAN's step from its k-point to the true top, and the gap of 1.6 eV is HSE06's by our DFT code. These values leave out spin–orbit coupling, which narrows the ground state's gap by 0.16 eV.", "As the Fermi level rises through the gap, the defect's charge goes from +1 to 0. (+1/0) is shallow: no deeper state of its electron was found, and a hydrogen-like model with a calculated band mass of 0.24 free-electron masses binds it by under 0.01 eV. No negative state was found to be stable in the gap.", "Counting from the valence-band top, the study from r²SCAN's energies, in the same gap, has (+1/0) shallow, under 0.01 eV from the conduction-band bottom by a hydrogen-like model.", "At a charge of +1, it has 4 Pt at 2.55 Å and 6 Ta at 3.03 Å, where Ga had 4 Pt at 2.61 Å and 6 Ta at 3.01 Å.", "In HSE06 some of the charge is in a band at a charge of 0, so that state is left out.", "This method can miss carriers that trap themselves on low-spin Co in its oxides, so it may miss one on Pt here, and a shallow level may in truth be deep. At a charge of −1 the extra electrons spread widely from each of the search's usual starting structures that settled in PBEsol, whose conduction band lies too low. So four distorted starting structures were relaxed again at a k-point where that band lies 0.51 eV higher. The lowest structure that kept those electrons localised gave no such state back at the usual k-point, with its atoms held. A DX centre isn't ruled out.", "These further numbers aren't settled. A state at a charge of 0 isn't counted, since some of the charge is in a band. If it is counted, then by HSE06's own states, at +1 and 0, (+1/0) lies 0.10 eV inside the conduction band. The energy of so spread an electron depends on the cell. At its one k-point, the perfect crystal's lowest empty level lies 0.37 eV above the conduction-band bottom, and the electron gains up to 0.15 eV by exchange with itself."], "on_the_method": {"known_error": "Twenty donors' levels were 0.13 eV from measured ones on average, but the eight deeper than 0.1 eV were 0.3 off and the worst 1.2."}}, "run_times": {"this_property": ["Our DFT code, r²SCAN single point (3 atoms, 6×6×6 k-mesh): 5 s on 4 vCPUs (Intel Xeon).", "Our DFT code, HSE06 single point with band energies (3 atoms, 7×7×7 k-mesh, bands at 3 k-points): 15 s on 16 vCPUs (AMD EPYC).", "Our DFT code, r²SCAN single point with band energies (3 atoms, 7×7×7 k-mesh, bands at 4 k-points): 6 s on 4 vCPUs (Intel Xeon).", "Our DFT code, r²SCAN DFPT Γ-point phonons, permittivity and Born charges with their ground state (3 atoms, 432 k-points, 1,024-point k-mesh for the density and further k-points of its own for the field's response): 24 s on 4 vCPUs (AMD EPYC).", "pydefect, finite-size charge corrections, 11 runs: 2 to 3 s each on 4 vCPUs, summing to 25 s.", "Its runs, timed or not, include those on the perfect crystal, and the semilocal search for the defect's structures."]}}